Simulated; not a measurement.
{"formula": "LuNiC2", "space_group": "Amm2", "property": "cell", "units": {"volume": "Å³ per atom", "a": "Å", "b": "Å", "c": "Å"}, "notes": ["A calculated cell leaves out zero-point and thermal expansion, unless its method names them.", "The starting structure is a calculated one from the Materials Project, with 4 atoms in the primitive cell.", "A method without structure_from relaxed the crystal itself. Its time sums all of its runs on this crystal, with any search of magnetic orders. A method with structure_from starts from that ground state, whose runs its time leaves out, and so does one with relaxed_again_from, which then relaxes the crystal by its own method. Runs on elements and free atoms, which many crystals share, are mostly left out too. Machines differ, so like runs' times can differ severalfold. K-points are counted before symmetry."], "calculated": {"the local density approximation": [{"method": "LDA", "program": "our DFT code", "values": {"volume": 10.86, "a": 3.374, "b": 4.42, "c": 5.823}, "vCPU_hours": 0.14, "longest_run": "Our DFT code, LDA single point with band energies (4 atoms, 972 k-points, bands at 726 k-points): 20 s on 4 vCPUs (Intel Xeon)"}], "GGAs": [{"method": "AM05", "program": "VASP 6.6.1", "values": {"volume": 11.2, "a": 3.421, "b": 4.456, "c": 5.877}}, {"method": "BLYP", "program": "our DFT code", "values": {"volume": 12.15, "a": 3.554, "b": 4.523, "c": 6.047}, "vCPU_hours": 0.13, "longest_run": "Our DFT code, BLYP relaxation (4 atoms, 900 k-points, 7 steps): 20 s on 4 vCPUs (Intel Xeon)"}, {"method": "PBE", "program": "our DFT code", "values": {"volume": 11.63, "a": 3.478, "b": 4.492, "c": 5.954}, "vCPU_hours": 0.14, "longest_run": "Our DFT code, PBE relaxation (4 atoms, 900 k-points, 6 steps): 25 s on 4 vCPUs (Intel Xeon)"}, {"method": "PBEsol", "program": "our DFT code", "values": {"volume": 11.18, "a": 3.416, "b": 4.455, "c": 5.878}, "vCPU_hours": 0.14, "longest_run": "Our DFT code, PBEsol relaxation (4 atoms, 900 k-points, 6 steps): 21 s on 4 vCPUs (Intel Xeon)"}, {"method": "revPBE", "program": "our DFT code", "values": {"volume": 11.85, "a": 3.508, "b": 4.512, "c": 5.989}, "vCPU_hours": 0.15, "longest_run": "Our DFT code, revPBE single point with band energies (4 atoms, 972 k-points, bands at 674 k-points): 22 s on 4 vCPUs (Intel Xeon)"}, {"method": "RPBE", "program": "our DFT code", "values": {"volume": 11.93, "a": 3.519, "b": 4.52, "c": 6.002}, "vCPU_hours": 0.15, "longest_run": "Our DFT code, RPBE relaxation (4 atoms, 900 k-points, 6 steps): 33 s on 4 vCPUs (Intel Xeon)"}], "GGAs with dispersion forces": [{"method": "BEEF-vdW", "program": "VASP 6.6.1", "values": {"volume": 11.75, "a": 3.478, "b": 4.502, "c": 6.004}}, {"method": "optB86b-vdW", "program": "VASP 6.6.1", "values": {"volume": 11.4, "a": 3.435, "b": 4.473, "c": 5.938}}, {"method": "optB88-vdW", "program": "VASP 6.6.1", "values": {"volume": 11.56, "a": 3.456, "b": 4.481, "c": 5.972}}, {"method": "PBE+D3", "program": "our DFT code", "values": {"volume": 11.3, "a": 3.42, "b": 4.467, "c": 5.919}, "vCPU_hours": 0.12, "longest_run": "Our DFT code, PBE+D3 single point with band energies (4 atoms, 972 k-points, bands at 726 k-points): 19 s on 4 vCPUs (Intel Xeon)"}, {"method": "rev-vdW-DF2", "program": "VASP 6.6.1", "values": {"volume": 11.43, "a": 3.44, "b": 4.474, "c": 5.942}}, {"method": "revPBE+D3", "program": "our DFT code", "values": {"volume": 11.21, "a": 3.394, "b": 4.464, "c": 5.92}, "vCPU_hours": 0.13, "longest_run": "Our DFT code, revPBE+D3 single point with band energies (4 atoms, 972 k-points, bands at 726 k-points): 18 s on 4 vCPUs (Intel Xeon)"}, {"method": "rVV10", "program": "VASP 6.6.1", "values": {"volume": 11.84, "a": 3.495, "b": 4.505, "c": 6.018}}, {"method": "vdW-DF-cx", "program": "VASP 6.6.1", "values": {"volume": 11.27, "a": 3.416, "b": 4.464, "c": 5.915}}, {"method": "vdW-DF2", "program": "VASP 6.6.1", "values": {"volume": 12.46, "a": 3.572, "b": 4.546, "c": 6.137}}, {"method": "vdW-DF3-opt2", "program": "VASP 6.6.1", "values": {"volume": 11.39, "a": 3.436, "b": 4.47, "c": 5.934}}], "meta-GGAs": [{"method": "LAK", "program": "VASP 6.6.1", "values": {"volume": 11.76, "a": 3.489, "b": 4.488, "c": 6.006}}, {"method": "MS2", "program": "VASP 6.6.1", "values": {"volume": 11.37, "a": 3.447, "b": 4.417, "c": 5.973}}, {"method": "OFR2", "program": "VASP 6.6.1", "values": {"volume": 11.34, "a": 3.442, "b": 4.457, "c": 5.914}}, {"method": "r²SCAN", "program": "our DFT code", "values": {"volume": 11.42, "a": 3.462, "b": 4.456, "c": 5.921}, "vCPU_hours": 0.16, "longest_run": "Our DFT code, r²SCAN single point with band energies (4 atoms, 972 k-points, bands at 726 k-points): 20 s on 4 vCPUs (AMD EPYC)"}, {"method": "r²SCAN", "program": "VASP 6.6.1", "values": {"volume": 11.47, "a": 3.471, "b": 4.458, "c": 5.929}}, {"method": "r²SCAN+D3", "program": "our DFT code", "values": {"volume": 11.27, "a": 3.437, "b": 4.445, "c": 5.904}, "vCPU_hours": 0.17, "longest_run": "Our DFT code, r²SCAN+D3 single point with band energies (4 atoms, 972 k-points, bands at 726 k-points): 25 s on 4 vCPUs (Intel Xeon)"}, {"method": "r²SCAN+D4", "program": "our DFT code", "values": {"volume": 11.32, "a": 3.446, "b": 4.449, "c": 5.909}, "vCPU_hours": 0.17, "longest_run": "Our DFT code, r²SCAN+D4 relaxation (4 atoms, 900 k-points, 6 steps): 29 s on 4 vCPUs (Intel Xeon)"}, {"method": "r²SCAN+rVV10", "program": "our DFT code", "values": {"volume": 11.31, "a": 3.44, "b": 4.448, "c": 5.91}, "vCPU_hours": 0.15, "longest_run": "Our DFT code, r²SCAN+rVV10 relaxation (4 atoms, 900 k-points, 5 steps): 21 s on 4 vCPUs (Intel Xeon)"}], "hybrid functionals": [{"method": "B3LYP", "program": "our DFT code", "values": {"volume": 11.88, "a": 3.53, "b": 4.478, "c": 6.015}, "vCPU_hours": 4.6, "longest_run": "Our DFT code, B3LYP relaxation (4 atoms, 9×9×9 k-mesh, 7 steps): 6.7 min on 16 vCPUs (AMD EPYC)"}, {"method": "HSE06", "program": "our DFT code", "values": {"volume": 11.47, "a": 3.47, "b": 4.445, "c": 5.949}, "vCPU_hours": 2.9, "longest_run": "Our DFT code, HSE06 relaxation (4 atoms, 9×9×9 k-mesh, 6 steps): 5.3 min on 16 vCPUs (AMD EPYC)"}, {"method": "HSE06+D3", "program": "our DFT code", "values": {"volume": 11.08, "a": 3.401, "b": 4.417, "c": 5.9}, "vCPU_hours": 4.4, "longest_run": "Our DFT code, HSE06+D3 relaxation (4 atoms, 9×9×9 k-mesh, 7 steps): 10 min on 16 vCPUs (AMD EPYC)"}, {"method": "HSEsol", "program": "our DFT code", "values": {"volume": 11.18, "a": 3.43, "b": 4.421, "c": 5.896}, "vCPU_hours": 4.8, "longest_run": "Our DFT code, HSEsol relaxation (4 atoms, 9×9×9 k-mesh, 7 steps): 11 min on 16 vCPUs (Intel Xeon)"}, {"method": "PBE0", "program": "our DFT code", "values": {"volume": 11.47, "a": 3.47, "b": 4.445, "c": 5.948}, "vCPU_hours": 9.7, "longest_run": "Our DFT code, PBE0 relaxation (4 atoms, 9×9×9 k-mesh, 6 steps): 25 min on 16 vCPUs (Intel Xeon)"}, {"method": "r²SCAN0", "program": "our DFT code", "values": {"volume": 11.36, "a": 3.463, "b": 4.423, "c": 5.935}, "vCPU_hours": 4.7, "longest_run": "Our DFT code, r²SCAN0 relaxation (4 atoms, 9×9×9 k-mesh, 6 steps): 7.0 min on 16 vCPUs (Intel Xeon)"}, {"method": "r²SCANh", "program": "our DFT code", "values": {"volume": 11.4, "a": 3.467, "b": 4.443, "c": 5.921}, "vCPU_hours": 2.9, "longest_run": "Our DFT code, r²SCANh relaxation (4 atoms, 9×9×9 k-mesh, 5 steps): 3.7 min on 16 vCPUs (AMD EPYC)"}]}, "without_a_value": [{"methods": ["PBE+U in our DFT code"], "why": "Our set-up doesn't run it: PBE+U's Hubbard U and elements' energies were fitted to oxides, and don't hold in an alloy."}, {"methods": ["SCAN in VASP"], "why": "Our set-up doesn't run it."}, {"methods": ["revTPSS in VASP"], "why": "Our set-up doesn't run it."}]}